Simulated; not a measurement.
{"formula": "Li2MgMn3O8", "space_group": "P4_332", "property": "effective masses", "method": {"name": "r²SCAN+U without spin–orbit coupling or phonons, as the bare bands' conductivity masses, averaged over each edge's carriers at 300 K", "program": "The DFT code and BoltzTraP2 26.3.1"}, "notes": ["The distance to the next band is the least at one k-point, among the states within 0.1 eV of the edge.", "A density-of-states mass is that of one band with both spins which would hold as many carriers.", "The moments are held in their order, which a real crystal may have lost at 300 K. Another order, even of nearly the same energy, can halve or double a heavy mass.", "These masses can depend strongly on the U, and with the same U two codes differed by a quarter in one of our tests. Real carriers in such a crystal may hop as small polarons, which are left out.", "Coordinates of k are in the reciprocal axes of the conventional cell.", "The remaining notes are on the crystal's structure and ground state.", "In our tests on oxides, the gap in r²SCAN with a U missed measured ones by 0.5 eV on average, and was about as often too wide as too narrow.", "r²SCAN+U can choose the wrong magnetic order, or give one to a crystal that really has none."], "caution": "Some of these results are doubtful; see the notes after them.", "structure": {"cell": {"a": 8.181}, "sites": [["Li", "8c", 0.5032, 0.5032, 0.5032], ["Mg", "4a", 0.125, 0.125, 0.125], ["Mn", "12d", 0.125, 0.6198, 0.6302], ["O", "8c", 0.366, 0.366, 0.366], ["O", "24e", 0.0988, 0.8741, 0.1073]], "relaxed_in": "r²SCAN+U (U = 1.7 eV on Mn)", "starting_structure": "a calculated one from the Materials Project"}, "values": {"electron_mass_mₑ": 1.4, "electron_density_of_states_mass_mₑ": 1.6, "effective_density_of_conduction_states_at_300_K_per_cm3": 5.1e+19, "conduction_bottom_at": "near k = (0.07, 0, 0)", "distance_to_the_next_conduction_band_of_its_spin_eV": 0.0, "distance_to_the_conduction_bottom_of_the_other_spin_eV": 0.52, "hole_mass_mₑ": 13, "hole_density_of_states_mass_mₑ": 11, "effective_density_of_valence_states_at_300_K_per_cm3": 9.7e+20, "valence_top_at": "M", "distance_to_the_next_valence_band_of_its_spin_eV": 0.0, "distance_to_the_valence_top_of_the_other_spin_eV": 0.34}, "ground_state": {"method": "r²SCAN+U", "program": "dft", "energy_above_hull_meV_per_atom": 0, "magnetic_order": "ferromagnetic"}, "notes_on_the_results": {"notes": ["Two bands of one spin meet at the valence top, to within 5 meV."], "on_the_method": {"known_error": "We have no test on magnets or on bands as narrow as its holes', whose masses depend strongly on the functional and the U, and whose real carriers often hop as small polarons."}}, "run_times": {"this_property": ["r²SCAN+U single point with band energies, 10 runs (56 atoms, 128 k-points, spin-polarised): from 36 s (bands at 10 k-points) to 4.3 min (bands at 108 k-points) on 16 vCPUs (AMD EPYC), summing to 27 min.", "BoltzTraP2, band interpolation and Boltzmann transport (56 atoms, 32 bands, 92 irreducible k-points): 5 s on 4 vCPUs (Intel Xeon).", "Together these used 7.2 vCPU-hours."]}}